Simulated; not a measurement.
{"property": "core-level binding energies and their shifts (XPS)", "surface": "hydroxylated bixbyite In₂O₃(111), with 3.4 bridging OH per nm²", "species": "What this step leaves on the surface.", "step": "Co-reactant's ligand exchange, on hydroxylated bixbyite In₂O₃(111), with 3.4 bridging OH per nm²: first GaMe₃ binds at O–H and loses Me as CH₄; and in this step H₂O replaces the grafted group's Me with OH, releasing CH₄", "equation": "O–GaMe₂* + H₂O → O–GaMe(OH)* + CH₄", "notation": "A star marks what is bound to the surface. The atoms before a grafted atom count the surface's hydrogens that its ligands have taken, and it may be bonded to more. Me is methyl.", "molecules": ["GaMe₃, trimethylgallium (TMGa)", "H₂O, water", "CH₄, methane"], "structure_from": "r²SCAN+rVV10 in our DFT code relaxed it, after a search with a learned potential. In that functional the step's energy is -1.14 eV, where a negative one is downhill. That doesn't show that the step occurs, and the product may have lower forms.", "series": ["Core levels after a step on several surfaces: first GaMe₃ binds at X–H and loses Me as CH₄; and in this step H₂O replaces the grafted group's Me with OH, releasing CH₄, changing the surface", "Core levels after a step on hydroxylated bixbyite In₂O₃(111), with 3.4 bridging OH per nm²: first MMe₃ binds at O–H and loses Me as CH₄; and in this step H₂O replaces the grafted group's Me with OH, releasing CH₄, changing the central atom M", "Core levels after a step on hydroxylated bixbyite In₂O₃(111), with 3.4 bridging OH per nm²: first GaL₃ binds at O–H and loses L as HL; and in this step H₂O replaces the grafted group's L with OH, releasing HL, changing the ligand L"], "slab": "The slab was cut from the bulk crystal, with 3 trilayers, of which the lowest is held. Water was split on it, at places that were sought with the learned potential PET-MAD and ranked in r²SCAN+rVV10. Its back has the same ending, which is held too. Here its cell has 79 O, 48 In, 15 H, Ga and C in all, on 1.78 nm², which makes 0.56 of the added species per nm².", "definition": "A binding energy is the energy that takes one electron out of that atom's core shell, with the other electrons relaxed and the nuclei held, as in the main line of an X-ray photoelectron spectrum (XPS). It counts from the clean face's vacuum level, with the substrate's own lines held where they are on the clean face, as spectra are aligned in practice. A measured spectrum counts from the sample's Fermi level, and so lies several eV lower, so it's the distances between the lines here, the substrate's included, that compare with one. A shift is this line less the other, so that a positive one is a higher binding energy. Its initial-state part is the change in the depth of the shell's Kohn–Sham level without a hole, and its final-state part is the rest, which is negative where the hole is better screened. Satellites, multiplets and vibrations are left out.", "method": "Plane-wave PAW DFT in VASP 6.6.1, in r²SCAN, HSE06 and PBEsol, all on that one structure, with a cutoff of 450 eV, real-space projectors, Gaussian smearing of 0.05 eV, the Γ point, and the Coulomb kernel cut off across the vacuum. The PAW files are O, In_d, H, Ga_d and C. Each energy is the difference of two self-consistent total energies, with and without the hole (ΔSCF). The hole is spherical and has no spin, and the rest of the core is frozen. The runs have no spin. The electron leaves the slab. Our own classical correction turns the thin slab, with a hole in every cell, into a thick solid with one hole. It treats the hole as a charge in a layered dielectric (after Komsa and Pasquarello, Phys. Rev. Lett. 110, 095505, 2013), whose permittivity is the slab's own answer to a field in r²SCAN. With a hole the bands' fillings are held, with few or no empty bands, so VASP's warnings of too few bands and of their order are expected. The energy is minimised until a step gains under 3 meV, or for at most 16 steps (twice, if those still gain over 30), in PBEsol from the ground state's orbitals, and then in each other functional from the last one's. That aims at the state which grows out of the ground state, though where the hole pulls an empty level down, electrons can drift into it. Charges are Bader's, from critic2, and count the hole's own. They're only a rough guide to a shift, since a hole makes its atom's basin swell, and the border between two atoms of one element moves easily. So a species' gain of Bader electrons overstates what the hole draws from the slab, most of all where its atom is bonded to the surface. A bond here is a distance within about 0.4 Å of the sum of two covalent radii.", "scale": "The calculation gives only differences, so each functional is made to match one measured line of each element, which no shift depends on: Ga 2p3/2 at 1116.4 eV from the Fermi level in gallium (as given by the X-Ray Data Booklet), with HSE06 made to match r²SCAN on GaMe3 gas instead; O 1s at 539.9 eV in H2O gas (as given by Ozaki et al., 2016); C 1s at 290.84 eV in CH4 gas (as given by Wang and Chong, 2025); In 3d5/2 at 443.9 eV from the Fermi level in indium (as given by the X-Ray Data Booklet), with HSE06 made to match r²SCAN on InMe3 gas instead. ", "known_errors": "Our lab check was on OH, water and small molecules on oxides, half of them on TiO₂. r²SCAN missed 14 measured shifts between two lines of one element in one sample by 0.30 eV on average, or 11% of their mean size (HSE06 by 0.31 eV and PBEsol by 0.29 eV), and by 1.1 at most, and had the right sign in 14 of the 14 of 0.2 eV or more. It missed 4 distances between lines of unlike elements by 0.34 eV on average, or 0.16% (HSE06 by 0.26 eV and PBEsol by 0.53 eV), and by 0.5 at most. That met our own marks. It had no case like this one, with such a species on this sort of substrate, so these values' errors may be larger. The scale of Ga and In is set in a metallic crystal, and carries over to other materials less well. On such scales r²SCAN's binding energies of gases were off from measurements by -0.1 to +0.1 eV for Sn, -1.2 to -0.3 eV for Ti, -1.1 to -0.3 eV for Cr, +0.3 to +0.4 eV for Fe and +0.2 to +0.9 eV for Co (at most 0.3%), and no other element was tested. A distance between such a line and another element's has that error too, and shifts between like compounds should be surer. On the molecules by which we chose the PAW files, r²SCAN's shifts differed on average from those of all-electron PySCF, whose whole core relaxes, by 0.04 eV for Ga (2%; 4 molecules; 0.29 eV in the final-state part alone), 0.03 eV for O (2%; 8 molecules; 0.05 eV in the final-state part alone), 0.05 eV for C (1%; 10 molecules; 0.03 eV in the final-state part alone) and 0.04 eV for In (2%; 3 molecules; 0.08 eV in the final-state part alone). In tests on a few insulators and semiconductors, a line moved by 0.03 eV on average and 0.16 at most with the holes twice as far apart, at the same coverage (21 holes, in PBEsol); by 0.03 eV on average and 0.10 at most with a thicker slab (9 holes, in PBEsol); by 0.01 eV on average and 0.08 at most with a finer k-mesh (15 holes, in PBEsol); by 0.03 eV on average and 0.13 at most with a cutoff of 600 eV and exact projectors (9 holes, in r²SCAN). Between our thin slabs of one compound, the distance of the substrate's own lines from each other varies by up to about 0.4 eV (0.7 in SrTiO₃). No shift of a surface species from a free molecule was checked against measurements, and such a one also has the error of the face's vacuum level. The lines are for this coverage, and include the field of the species in the other cells. In three PBEsol tests outside metals, a quarter of the coverage moved a line by 0.14 to 0.37 eV, or 14 to 27% of the species' change to the vacuum level. A line also depends on its structure: bonds 0.02 Å shorter moved one molecule's Hf 4f by 0.22 eV.", "substrate": {"about": "Its own lines are of a hole on one atom near the clean slab's middle, which is only 4 Å under its outermost atoms, moved by their initial-state shifts to the mean of that element's atoms there.", "binding_energy_eV": {"In 3d5/2": {"r²SCAN": 448.24, "HSE06": 448.26, "PBEsol": 448.19}, "O 1s": {"r²SCAN": 533.87, "HSE06": 533.83, "PBEsol": 534.06}}, "standard_deviation_of_those_atoms'_levels_in_r²SCAN_eV": {"In": 0.26, "O": 0.22}, "electronic_permittivity_in_the_slab's_middle_in_r²SCAN": 4.3, "change_of_the_vacuum_level_from_the_clean_face's_in_r²SCAN_eV": 0.26}, "lines": [{"line": "Ga 2p3/2", "atom": "Ga1", "which_is": "Ga in CH4GaO, bonded to O and C, and to 2 O of the surface", "atoms_like_it_with_itself": 1, "bond_lengths_ang": {"O": [1.86], "C": [1.94], "surface O": [1.87, 1.93]}, "height_over_the_clean_face's_outermost_heavy_atom_ang": 1.4, "binding_energy_eV": {"r²SCAN": 1121.58, "HSE06": 1121.64, "PBEsol": 1121.47}, "shifts": [{"from": "free GaMe3's Ga bonded to 3 C", "eV": {"r²SCAN": -1.58, "HSE06": -1.52, "PBEsol": -1.6}, "initial-state_part_in_r²SCAN_eV": -0.83, "final-state_part_in_r²SCAN_eV": -0.75}], "in_r²SCAN": {"bader_charge_without_and_with_the_hole_e": [1.66, 2.03], "species'_gain_of_bader_electrons_with_the_hole": 0.3, "correction_for_the_hole's_images_already_included_eV": 2.04}}, {"line": "O 1s", "atom": "O2", "which_is": "O in CH4GaO, bonded to H and Ga", "atoms_like_it_with_itself": 1, "bond_lengths_ang": {"H": [0.96], "Ga": [1.86]}, "hydrogen_bonds": ["accepted from O, 1.78 Å from the H"], "height_over_the_clean_face's_outermost_heavy_atom_ang": 1.8, "binding_energy_eV": {"r²SCAN": 536.08, "HSE06": 536.04, "PBEsol": 536.14}, "shifts": [{"from": "the substrate's own line", "eV": {"r²SCAN": 2.21, "HSE06": 2.21, "PBEsol": 2.08}, "initial-state_part_in_r²SCAN_eV": 0.39, "final-state_part_in_r²SCAN_eV": 1.82}, {"from": "free H2O's O bonded to 2 H", "eV": {"r²SCAN": -3.82, "HSE06": -3.86, "PBEsol": -3.76}, "initial-state_part_in_r²SCAN_eV": -0.98, "final-state_part_in_r²SCAN_eV": -2.84}], "in_r²SCAN": {"bader_charge_without_and_with_the_hole_e": [-1.33, -0.81], "species'_gain_of_bader_electrons_with_the_hole": 0.18, "correction_for_the_hole's_images_already_included_eV": 2.1}}, {"line": "C 1s", "atom": "C3", "which_is": "C in CH4GaO, bonded to 3 H and Ga", "atoms_like_it_with_itself": 1, "bond_lengths_ang": {"H": [1.09, 1.09, 1.09], "Ga": [1.94]}, "height_over_the_clean_face's_outermost_heavy_atom_ang": 2.5, "binding_energy_eV": {"r²SCAN": 288.42, "HSE06": 288.44, "PBEsol": 288.5}, "shifts": [{"from": "free GaMe3's C bonded to 3 H and Ga", "eV": {"r²SCAN": -1.15, "HSE06": -1.15, "PBEsol": -1.17}, "initial-state_part_in_r²SCAN_eV": -0.21, "final-state_part_in_r²SCAN_eV": -0.94}], "in_r²SCAN": {"bader_charge_without_and_with_the_hole_e": [-0.41, -1.22], "species'_gain_of_bader_electrons_with_the_hole": 0.17, "correction_for_the_hole's_images_already_included_eV": 2.18}}, {"line": "O 1s", "atom": "O4", "which_is": "surface O bonded to H and In, and to Ga of the species", "atoms_like_it_with_itself": 1, "bond_lengths_ang": {"H": [0.97], "In": [2.2], "species Ga": [1.93]}, "height_over_the_clean_face's_outermost_heavy_atom_ang": 0.8, "binding_energy_eV": {"r²SCAN": 536.05, "HSE06": 536.04, "PBEsol": 536.07}, "shifts": [{"from": "the substrate's own line", "eV": {"r²SCAN": 2.18, "HSE06": 2.21, "PBEsol": 2.01}, "initial-state_part_in_r²SCAN_eV": 0.77, "final-state_part_in_r²SCAN_eV": 1.41}], "in_r²SCAN": {"bader_charge_without_and_with_the_hole_e": [-1.29, -0.84], "correction_for_the_hole's_images_already_included_eV": 1.96}}, {"line": "In 3d5/2", "atom": "In5", "which_is": "surface In bonded to 5 O", "atoms_like_it_with_itself": 1, "bond_lengths_ang": {"O": [2.09, 2.12, 2.13, 2.17, 2.28]}, "height_over_the_clean_face's_outermost_heavy_atom_ang": -1.5, "binding_energy_eV": {"r²SCAN": 448.76, "HSE06": 448.81, "PBEsol": 448.68}, "shifts": [{"from": "the substrate's own line", "eV": {"r²SCAN": 0.51, "HSE06": 0.56, "PBEsol": 0.5}, "initial-state_part_in_r²SCAN_eV": 0.47, "final-state_part_in_r²SCAN_eV": 0.04}], "in_r²SCAN": {"bader_charge_without_and_with_the_hole_e": [1.88, 2.28], "correction_for_the_hole's_images_already_included_eV": 1.7}}, {"line": "O 1s", "atom": "O6", "which_is": "surface O bonded to 3 In, and to Ga of the species", "atoms_like_it_with_itself": 1, "bond_lengths_ang": {"In": [2.17, 2.22, 2.35], "species Ga": [1.87]}, "height_over_the_clean_face's_outermost_heavy_atom_ang": -0.4, "binding_energy_eV": {"r²SCAN": 534.38, "HSE06": 534.34, "PBEsol": 534.55}, "shifts": [{"from": "the substrate's own line", "eV": {"r²SCAN": 0.51, "HSE06": 0.51, "PBEsol": 0.5}, "initial-state_part_in_r²SCAN_eV": 0.21, "final-state_part_in_r²SCAN_eV": 0.3}], "in_r²SCAN": {"bader_charge_without_and_with_the_hole_e": [-1.3, -0.81], "correction_for_the_hole's_images_already_included_eV": 1.84}}], "agreement_of_the_functionals": {"shifts_whose_sign_they_agree_on": 7, "shifts_whose_sign_they_disagree_on": 0, "their_mean_span": "0.09 eV, or 5% of the shifts' mean size"}, "clean_face's_top_atoms'_binding_energies_in_r²SCAN_eV": ["O bonded to H and 2 In, 0.0 Å deep: 535.39", "In bonded to 6 O, 1.2 Å deep: 448.66", "O bonded to H and 3 In, 0.3 Å deep: 536.43", "O bonded to 3 In, 0.8 Å deep: 533.67", "In bonded to 5 O, 1.3 Å deep: 448.44", "O bonded to 4 In, 2.2 Å deep: 533.57", "O bonded to 4 In, 1.9 Å deep: 534.00", "In bonded to 5 O, 1.7 Å deep: 448.78"], "structure": {"about": "In Å, with z along the outward normal. The atoms with lines are numbered, and the rest of the species and the slab's nearest atoms follow.", "cell_ang": [[14.324, 0.0, 0.0], [-7.162, 12.405, 0.0], [0.0, 0.0, 24.0]], "atoms": ["Ga1 0.00 0.00 0.00", "O2 1.10 1.43 0.43", "C3 -0.15 -1.58 1.12", "O4 -1.69 0.77 -0.53", "In5 -5.19 0.92 -2.86", "O6 0.46 -0.22 -1.79", "H -0.68 -1.36 2.05", "H -0.71 -2.34 0.58", "H 0.83 -1.98 1.36", "H 1.22 1.59 1.36", "H -1.76 1.70 -0.24", "H 1.78 2.52 -0.80", "O -6.99 0.04 -2.28", "O -3.24 1.56 -3.41", "O -5.44 0.89 -4.98", "In 2.03 0.81 -2.87", "O -5.30 2.97 -2.18", "In -1.32 1.03 -2.68", "In 0.25 -2.12 -2.93", "O -4.77 -1.31 -3.15", "O 2.02 2.78 -1.72", "O 2.13 -1.12 -3.81", "O -1.58 -0.89 -3.58", "O 0.38 1.79 -3.82", "O -1.41 3.16 -2.14", "O -1.35 -3.41 -2.29", "H 3.71 0.00 -0.73", "O 3.73 -0.16 -1.68", "In -6.92 -1.89 -3.10", "In -3.53 2.02 -5.53", "O 1.79 -3.28 -2.03", "In -3.36 3.79 -2.59", "In -4.87 -1.09 -5.63"]}, "run_times": ["the ground state of a slab in VASP, in PBEsol and then r²SCAN and then HSE06, with its answer to a field (144 atoms): 3,954 s on 16 vCPUs (Intel Xeon).", "a core hole of a slab in VASP, in PBEsol and then r²SCAN and then HSE06, 6 runs (144 atoms): 2,390 to 4,388 s each on 16 vCPUs (AMD EPYC, Intel Xeon)."]}